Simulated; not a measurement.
{"formula": "Bi4Al7CrO18", "space_group": "P2", "property": "spontaneous polarisation and its reversal", "method": {"name": "r²SCAN+U (U = 1 eV on Cr), with a search for a non-polar structure from which the Berry phase could be followed, at 0 K", "program": "The DFT code, with our own scripts for that search", "known_error": "The error of these figures isn't known, since our tests against measurement counted no such run."}, "notes": ["The search went on to far references, which take a large shear, or a shift of over 1.2 Å for some atom or 0.56 Å as a root mean square.", "References were sought only in the crystal's primitive cell. An antipolar order that needs a larger cell wasn't tried, and could lie far lower, even below the crystal.", "The values leave out spin–orbit coupling.", "The remaining notes are on the crystal's structure and ground state.", "In our tests on oxides, the gap in r²SCAN with a U missed measured ones by 0.5 eV on average, and was about as often too wide as too narrow.", "With spin–orbit coupling a gap in r²SCAN+U is usually too narrow, so it needn't be nearer the real one than the gap without.", "r²SCAN+U can choose the wrong magnetic order, or give one to a crystal that really has none."], "caution": "Some of these results are doubtful; see the notes after them.", "structure": {"cell": {"a": 7.76, "b": 5.742, "c": 8.148, "beta": 90.08}, "sites": [["Bi", "2e", 0.1703, 0.0003, 0.6687], ["Bi", "2e", 0.327, 0, 0.1669], ["Al", "1a", 0, 0.2636, 0], ["Al", "1a", 0, 0.7408, 0], ["Al", "1d", 0.5, 0.7408, 0.5], ["Al", "2e", 0.1464, 0.5033, 0.3379], ["Al", "2e", 0.3505, 0.5044, 0.8403], ["Cr", "1d", 0.5, 0.2599, 0.5], ["O", "1b", 0, 0.5021, 0.5], ["O", "1c", 0.5, 0.5098, 0], ["O", "2e", 0.1237, 0.7512, 0.2059], ["O", "2e", 0.1265, 0.2537, 0.2068], ["O", "2e", 0.1375, 0.5023, 0.9149], ["O", "2e", 0.1417, 0.0021, 0.933], ["O", "2e", 0.3539, 0.9923, 0.4315], ["O", "2e", 0.3596, 0.5125, 0.4108], ["O", "2e", 0.3708, 0.2518, 0.7133], ["O", "2e", 0.3719, 0.7504, 0.7072]], "relaxed_in": "r²SCAN+U (U = 1 eV on Cr)", "starting_structure": "a calculated one from the Materials Project"}, "values": {"spontaneous_polarisation_μC_per_cm2": null, "switching_barrier_upper_bound_meV_per_atom": null, "polar_well_depth_upper_bound_meV_per_atom": null, "ideal_switching_field_upper_bound_MV_per_cm": null}, "ground_state": {"method": "r²SCAN+U", "program": "dft", "energy_above_hull_meV_per_atom": 0, "magnetic_order": "ferromagnetic", "kind_of_order_is_decided_in_this_method": false}, "notes_on_the_results": {"notes": ["Those differ slightly, which adds to the error of any difference between the runs, and can by itself fail a check.", "No polarisation or barrier is given. The reference is a non-polar structure halfway to the reversed crystal, but it came out with no gap, or one under 0.15 eV, which in a magnet may be a failing of the calculation. Each atom is taken straight to a nearby place of its kind in the reversed copy, so routes on which a group turns far, and most on which layers slide, aren't tried.", "Relaxed with its symmetry held, the reference has space group P-4, and came out 285 meV per atom above the crystal.", "With its own axes and origin, it has a = 7.961 Å and c = 6.087 Å, with Bi at 4h (0.1501, 0.3345, 0.0798), Al at 1a (0, 0, 0), Al at 2f (0.5, 0.5, 0.2718), Al at 4h (0.1767, 0.6139, 0.5887), Cr at 1b (0, 0, 0.5), O at 2g (0, 0.5, 0.6354), O at 4h (0.1114, 0.8276, 0.1129), O at 4h (0.1557, 0.835, 0.6277), O at 4h (0.2986, 0.5506, 0.3693) and O at 4h (0.3031, 0.5723, 0.8424).", "Another reference, in space group P-4, lies 294 meV per atom above the crystal. It gives no polarisation, since it came out with no gap, or one under 0.15 eV, which in a magnet may be a failing of the calculation.", "The lowest reference did relax, but we give no depth for the polar well where a calculation on its route failed or is in doubt.", "A far one, in space group P222, lies 746 meV per atom above the crystal. It gives no polarisation, since it came out with no gap, or one under 0.15 eV, which in a magnet may be a failing of the calculation.", "The remaining notes are on the crystal's structure and ground state.", "The magnetic order is undecided, since the lowest states are too close to rank with confidence.", "The gap depends on the order: in r²SCAN+U and on the same k-points, another state, with opposed spins and no net moment, has a gap that is 0.09 eV wider."]}, "run_times": {"this_property": ["r²SCAN+U relaxation, 4 runs (30 atoms, spin-polarised): from 75 s (96 k-points, 2 steps) to 5.8 min (24 k-points, 21 steps) on 16 vCPUs (Intel Xeon), summing to 13 min.", "r²SCAN+U single point, 2 runs (30 atoms, 250 k-points, spin-polarised): 82 to 84 s each on 16 vCPUs (Intel Xeon).", "r²SCAN+U relaxation, 3 runs (30 atoms, spin-polarised): from 79 s (24 k-points, 26 steps) to 3.0 min (96 k-points, 7 steps) on 16 vCPUs, summing to 6.0 min.", "Together these used 5.8 vCPU-hours."]}}